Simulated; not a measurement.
{"material": "amorphous Si₄₂La₃₅Al₂₃ oxynitride with 14% N", "family": "silicate, aluminate and oxynitride glasses", "design": {"Al": 23, "Mg": 0, "Sr": 0, "La": 35, "Y": 0, "Sc": 0, "Ta": 0, "Ti": 0, "nitrogen": 14}, "nominal_atomic_percent": {"Si": 16.16, "La": 13.47, "Al": 8.85, "O": 52.9, "N": 8.61}, "method": "A learned potential (a NEP fitted to r²SCAN) cooled 16 melts of about 400 atoms from 3662 K at 7 K/ps in LAMMPS. Anions were kept from pairing in the melts, and any percentage of N in the name is of the anions. The densities and neighbours are the potential's, at 300 K, over the 16 that stayed amorphous. The mean coordination counts the anions around a cation, which lie within 2.4 Å of Al, 3.2 Å of La and 2.1 Å of Si, or 0.1 Å more for nitrogen. The neighbours are counted in the same way. The rest are means over small cells, which the potential quenched faster. r²SCAN in the DFT code relaxed the atoms without spin, in a cell whose volume the potential had set, and HSE06 was run on the result. A gap lies between a cell's highest filled and lowest empty levels at Γ, so tail and defect states count. The formation energy is from the elements' crystals and O₂ and N₂ molecules, with no correction. The quench is many orders of magnitude faster than any real melt's, and the glass has no hydrogen or pores, so a deposited film may be denser or lighter. This composition may crystallise, unmix or lose nitrogen when it is really melted.", "check_against_measurements": {"summary": "This method's density was compared with 56 measurements on bulk silicate, aluminate and oxynitride glasses, of which 23 were new after the potential's last refit. It was 4% low on average and 11% low at worst, in the only glass with Ta, and a change between two glasses was off by 3.7% (root mean square). Only one glass had Ti, and every one with nitrogen also had Mg, Sr, Sc, Y or La. The number density is the same quantity over the known mean mass, so it has the same errors. No deposited film was compared, and nor was any gap, formation energy or coordination number.", "properties": {"density": {"bar": "met", "least_change_taken_as_resolved": "8%"}, "number density": {"bar": "met", "least_change_taken_as_resolved": "8%"}}}, "density_g_per_cm3": {"mean": 4.156, "standard_error": 0.01}, "atoms_per_nm3": {"mean": 70.898, "standard_error": 0.171}, "mean_coordination": {"mean": 5.146, "standard_error": 0.011}, "formation_energy_ev_per_atom": {"mean": -2.981, "standard_error": 0.008}, "r2scan_gap_ev": {"mean": 3.443, "standard_error": 0.121}, "hse06_gap_ev": {"mean": 4.428, "standard_error": 0.144}, "each_glass_density_g_per_cm3": [4.167, 4.111, 4.133, 4.222, 4.182, 4.164, 4.137, 4.111, 4.195, 4.121, 4.077, 4.155, 4.184, 4.172, 4.188, 4.181], "neighbours": {"Al": {"O": {"number": 3.558, "distance_angstrom": 1.791}, "N": {"number": 0.58, "distance_angstrom": 1.871}}, "La": {"O": {"number": 6.418, "distance_angstrom": 2.579}, "N": {"number": 0.767, "distance_angstrom": 2.701}}, "Si": {"O": {"number": 3.015, "distance_angstrom": 1.647}, "N": {"number": 0.985, "distance_angstrom": 1.714}}}, "small_cells": {"asked": 6, "relaxed": 6, "with_hse06": 6, "whose_relaxation_ended_early": 0, "with_crystalline_order": 0}, "run_times": ["a learned potential's quench at 7 K/ps in LAMMPS, 4 melts to a run, 4 runs (398 to 400 atoms): 2,531 to 5,388 s each on 4 vCPUs (AMD EPYC, Intel Xeon).", "a learned potential's quench of 6 small cells in LAMMPS (78 atoms): 360 s on 4 vCPUs (AMD EPYC).", "r²SCAN relaxation, 6 runs (78 to 83 atoms): 32 to 133 s each on 16 vCPUs (AMD EPYC, Intel Xeon).", "r²SCAN single point, 6 runs (78 to 83 atoms): 7 to 19 s each on 16 vCPUs (AMD EPYC, Intel Xeon).", "HSE06 single point, 6 runs (78 to 83 atoms): 20 to 51 s each on 16 vCPUs (AMD EPYC, Intel Xeon)."]}